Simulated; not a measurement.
{"formula": "Ag2PdF6", "space_group": "P4_2/mnm", "property": "Seebeck coefficient against doping and temperature", "of": {"carriers": "electrons"}, "method": {"name": "Boltzmann equation at a constant relaxation time, on r²SCAN's bands with spin–orbit coupling", "program": "The DFT code and BoltzTraP2 26.3.1", "known_error": "In our tests on 18 doped crystals with gaps under 1 eV in r²SCAN, it missed 76 measured coefficients by 24 μV/K in the median, and nine in ten by under 100. Our checks add no k-points between the lines that a note describes, so a value can occasionally be off by several times what they show, above all where many bands cross near an edge, as in a supercell."}, "notes": ["Each mass is that of one parabolic band with as many electrons and the same conductivity or Seebeck coefficient. Those are of the electrons alone, and count the undoped crystal's own among them.", "While one sign of carrier conducts, the coefficient depends on how the relaxation time changes with energy, and not on its length. The second set of values has scattering in proportion to the density of states, which in doped crystals missed measurements by more, nearly always falling short, and sometimes had the wrong sign.", "The highest power factor is sought among the dopings of 10¹⁷ to 10²¹ per cm³ that give the coefficient the carriers' own sign, and leave the Fermi level within 0.5 eV of the gap.", "Doping only moves the Fermi level in the static crystal's bands, which is crude at 10²¹ per cm³. Phonon drag and polarons are left out, and whether the crystal can be so doped or so heated isn't calculated.", "The remaining notes are on the crystal's structure and ground state.", "r²SCAN puts Cu's and Ag's filled d levels too high, so such a compound's gap is typically 1 to 2 eV too narrow, and can close."], "caution": "Some of these results are doubtful; see the notes after them.", "values": {"net_doping_per_cm3": [1e+18, 1e+19, 1e+20, 1e+21], "seebeck_coefficient_microvolt_per_K": {"300 K": [-649, -450, -252, -62], "600 K": [-702, -507, -308, -115], "900 K": [-470, -512, -351, -160]}, "seebeck_coefficient_with_scattering_by_density_of_states_microvolt_per_K": {"300 K": [-647, -449, -251, -55], "600 K": [-691, -494, -294, -87], "900 K": [-564, -504, -321, -118]}, "seebeck_coefficient_by_axis_microvolt_per_K": {"a": {"300 K": [-649, -450, -252, -62], "600 K": [-702, -507, -308, -115], "900 K": [-498, -517, -351, -160]}, "c": {"300 K": [null, null, null, null], "600 K": [null, null, null, null], "900 K": [725, null, null, null]}}, "conductivity_over_relaxation_time_1e18_per_ohm_m_s": {"300 K": [0.02, 0.2, 1.9, 19], "600 K": [0.018, 0.18, 1.8, 16], "900 K": [0.075, 0.17, 1.4, 13]}, "conductivity_over_relaxation_time_by_axis_1e18_per_ohm_m_s": {"a": {"300 K": [0.029, 0.29, 2.9, 28], "600 K": [0.027, 0.27, 2.7, 24], "900 K": [0.11, 0.25, 2.2, 19]}, "c": {"300 K": [null, null, null, null], "600 K": [null, null, null, null], "900 K": [0.0052, 0.0027, null, null]}}, "undoped_seebeck_coefficient_microvolt_per_K": {"600 K": -646, "900 K": -445}, "undoped_seebeck_coefficient_with_scattering_by_density_of_states_microvolt_per_K": {"600 K": -851, "900 K": -568}, "undoped_seebeck_coefficient_by_axis_microvolt_per_K": {"a": {"600 K": -690, "900 K": -480}, "c": {"600 K": 1019, "900 K": 732}}, "undoped_conductivity_over_relaxation_time_1e18_per_ohm_m_s": {"600 K": 0.002, "900 K": 0.068}, "undoped_conductivity_over_relaxation_time_by_axis_1e18_per_ohm_m_s": {"a": {"600 K": 0.003, "900 K": 0.099}, "c": {"600 K": 0.00016, "900 K": 0.0058}}, "undoped_carriers_of_each_sign_per_cm3": {"600 K": 9.8e+16, "900 K": 4.1e+18}, "fermi_level_above_the_conduction_band_bottom_eV": {"300 K": [-0.14, -0.08, -0.02, 0.1], "600 K": [-0.32, -0.2, -0.08, 0.08], "900 K": [-0.41, -0.34, -0.17, 0.04]}, "conductivity_mass_in_electron_masses": {"300 K": [1.4, 1.4, 1.4, 1.5], "600 K": [1.6, 1.6, 1.6, 1.8], "900 K": [1.9, 1.9, 2.0, 2.2]}, "seebeck_mass_in_electron_masses": {"300 K": [3.3, 3.3, 3.2, 2.1], "600 K": [2.6, 2.6, 2.5, 2.1], "900 K": [2.4, 2.4, 2.4, 2.2]}, "highest_power_factor_over_relaxation_time_1e10_W_per_m_K2_s": {"300 K": 15, "600 K": 25, "900 K": 33}, "doping_at_that_power_factor_per_cm3": {"300 K": 3e+20, "600 K": 5e+20, "900 K": 8e+20}, "seebeck_coefficient_at_that_power_factor_microvolt_per_K": {"300 K": -170, "600 K": -177, "900 K": -181}, "gap_of_these_bands_eV": 0.98}, "structure": {"cell": {"a": 5.101, "c": 10.359}, "sites": [["Ag", "4e", 0, 0, 0.3374], ["Pd", "2a", 0, 0, 0], ["F", "4f", 0.2701, 0.2701, 0], ["F", "8j", 0.3173, 0.3173, 0.3606]], "relaxed_in": "r²SCAN", "starting_structure": "a calculated one from the Open Quantum Materials Database"}, "ground_state": {"method": "r²SCAN", "program": "dft", "energy_above_hull_meV_per_atom": 0, "magnetic_order": "none"}, "notes_on_the_results": {"notes": ["The undoped crystal's own electrons and holes change the coefficient by 10 μV/K or more up to 10¹⁹ per cm³ at 900 K, and the second set's often at heavier doping and lower temperature too. Those values hang on the gap, and on giving electrons and holes the same relaxation time. r²SCAN usually makes a gap too narrow.", "The bands have a gap of 0.98 eV, against a gap of 1.01 eV without spin–orbit coupling.", "Within 0.3 eV of their bottom, the conduction bands have minima at A (one valley, shared by 2 bands), at A (one valley, shared by 2 bands, 0.28 eV higher) and at Z (one valley, 0.29 eV higher). Valleys with a barrier of under 15 meV between them count as one. Where two bands cross, the interpolation can make the crossing look like a valley.", "The sums count the calculated bands' states within 1.2 eV of the band edges, with BoltzTraP2's limit on the Fermi function's argument (fd._FD_XMAX) set to 60. For the second set, our script finds the mean squared velocity at each energy in bins of 0.005 meV, on up to eight randomly shifted k-meshes.", "BoltzTraP2 interpolated the bands from 308 k-points that symmetry leaves distinct, and misses further points near the edges by about 1 meV. The crystal's lattice planes lie up to 10.4 Å apart, so each k-point near a band edge was put on a line of 12 across the zone, at right angles to those planes. As a check, the sums were repeated with lines of half as many, and with a Fourier series that is smoother from one line to the next, each time with other random shifts. That changes the given tables of Seebeck coefficients and conductivities by 5% or less, with a coefficient's size taken as at least 86 μV/K and at most 500. Any that it changes by over 5%, or doesn't give, is null, as is an axis's coefficient wherever its conductivity is. So is any mass or power factor that rests on one, or itself changes by over 10%, or whose best doping isn't settled.", "The undoped values hang on the gap, and the coefficient above all on the assumption that electrons and holes have the same relaxation time. At 600 K they hold only for a perfect crystal, since a real one's defects can outnumber so few carriers. At 300 K so few carriers cross the gap that they aren't given.", "The values without an axis are for grains of all orientations side by side. It can conduct under 5% as well along c as it does at best, so the coefficient there is of little use, and a few carriers of the other sign can set it."]}, "run_times": {"this_property": ["r²SCAN+SOC single point with band energies, 3 runs (18 atoms, 75 k-points): from 17 s (bands at 51 k-points) to 66 s (bands at 96 k-points) on 16 vCPUs, summing to 1.8 min.", "r²SCAN+SOC single point with band energies (18 atoms, 75 k-points, bands at 183 k-points): 72 s on 16 vCPUs (Intel Xeon).", "BoltzTraP2, band interpolation and Boltzmann transport, 3 runs (18 atoms, 20 bands): from 13 s (308 irreducible k-points) to 15 s (205 irreducible k-points) on 4 vCPUs (AMD EPYC), summing to 43 s.", "BoltzTraP2, band interpolation and search for valleys (18 atoms, 20 bands, 131 irreducible k-points): 3 s on 4 vCPUs (AMD EPYC).", "Together these used 51 vCPU-minutes."]}}